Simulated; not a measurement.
{"subject": "Diffusion of one Nb adatom on monolayer WS₂", "series": ["Adatoms on monolayer WS₂, in which the adatom changes", "Nb adatoms on free-standing monolayers, in which the monolayer changes"], "substrate": "The cell has W₁₆S₃₂ and one adatom, in 12.68 × 12.68 Å at 60°, and is 18.6 Å high. The sheet is free-standing, with no atom held, and its unstrained r²SCAN+rVV10 lattice constant is 3.170 Å. The clean slab was relaxed in each semilocal method, also from one random shake, which found nothing lower by over 0.02 eV.", "method": {"r²SCAN+rVV10": "Plane-wave PAW in the DFT code, with a cutoff of 450 eV (the middle of a smooth one), 2 × 2 k-points centred on Γ, Gaussian smearing of 0.01 eV extrapolated to zero, and a dipole correction. Spin is collinear, with a free moment. Each site and saddle is converged to 0.03 eV/Å on DFT's own forces, and each saddle's DFT curvature along its path is negative or nearly zero, unless a doubt says otherwise. Forces had an SCF tolerance of 1e-6 eV an atom, which is looser than the default. Each energy had the default, and the program's search for lower electronic states.", "rev-vdW-DF2": "Converged in the same way at its own lattice constant (+0.1%), with a cutoff of 420 eV. Its points began at r²SCAN+rVV10's, and it had no search of its own for other sites or paths.", "PBEsol": "Converged in the same way at its own lattice constant (-0.8%), with a cutoff of 420 eV. r²SCAN+rVV10's points didn't give its barriers, so it had a search of its own, from those paths.", "HSE06+D3(BJ)": "Single points on r²SCAN+rVV10's structures, at 420 eV, with the search for lower electronic states. D3 has its published weights, under which its coefficients can jump along a path, so the barriers are HSE06's without it. Only each route's highest saddle was repeated.", "search": "The learned potential PET-MAD-S v1.6.0 and then PET-OMat-S v1.0.0, corrected to this case's 32 r²SCAN+rVV10 points, proposed the structures. From 6 unlike places it found 2 sites and traced 2 paths between sites. Exchange with the surface's atoms isn't covered. Every energy here is DFT's, but which sites a saddle joins, and the stability of each point in other directions, rest on that corrected potential.", "left_out": "The energies have no zero-point or thermal part, and no spin–orbit coupling. The cell is neutral, and the surface has no defects but those named."}, "known_errors": ["Against 87 measured barriers on flat faces, mostly of metals, r²SCAN+rVV10's median error is 26% (0.08 eV), more often too high than too low, which misses our mark of 20%. Between cases that share an adatom or a substrate and differ by over 0.1 eV, it has the right order in 169 of 186 pairs, with a mean error of 47% of the mean difference. The measurements have errors too, and those of different laboratories sometimes differ severalfold. Only 9 of them aren't on metals (Ge(001), Si(001), TiO2(110), graphene), and there the median error is 31% (0.09 eV), or 26% in PBEsol.", "Against 26 measured adsorption energies of metal atoms, nearly all on metals, r²SCAN+rVV10's median error is 26% (0.53 eV; always guessing the measured median gives 15%), and it binds too strongly in 21. That misses our mark of 10%.", "A harder search from other starts, begun on another potential, was made for 10 random cases of this sort. It changed 1 of 8 barriers by over 0.03 eV (+0.03 eV), and 1 more had a value in only one of the searches. Rearranged structures are only met by chance, and it met one over 0.1 eV below the usual search's lowest in none of those cases. In one its lowest site was 0.4 eV (15%) higher.", "In 5 random cases on sheets, a wider cell changed barriers by a mean of 0.01 eV (2% of their mean size) and at most 0.02 eV, and adsorption energies by a mean of 0.03 eV (1% of their mean size) and at most 0.08 eV. In 1 case the larger cell gave no barrier."], "meanings": "An adsorption energy is from the clean slab and the free atom, and is negative where the atom binds. A barrier for hopping is the highest saddle on the lowest route that was found from the adatom's lowest site to a copy of it, less that site's energy. A structure counts as rearranged, and not as a site, if an atom of the slab has left its place, or if the adatom lies over 2 Å below where it would touch the slab from above (by covalent radii).", "doubts": ["Some of these results are doubtful; see the notes after them."], "energies_eV": {"barrier for hopping, in the easiest direction": {"r²SCAN+rVV10": 0.579, "PBEsol": 0.794, "HSE06": 0.601}, "adsorption energy": {"r²SCAN+rVV10": -2.049, "PBEsol": -2.681, "HSE06+D3(BJ)": -2.27}, "adsorption energy in the rearranged structure": {"r²SCAN+rVV10": -3.675}}, "agreement_between_methods": ["The barrier for hopping spans 0.215 eV among these 4 methods, or 32% of their mean size.", "The adsorption energy spans 0.632 eV among these 4 methods, or 27% of their mean size.", "They agree on the sign of each energy that more than one of them gives."], "rates_per_second": {"about": "At 25, 100, 250 and 400 °C, for crossing one copy of that saddle from the site that its barrier counts from, by transition-state theory with no tunnelling or recrossing. Every method takes r²SCAN+rVV10's prefactors, which treat the adatom alone, on a held slab, as a quantum harmonic oscillator. The prefactors haven't been checked against measurements, and an error of 0.1 eV in a barrier changes a rate 49-fold at 25 °C and 5.6-fold at 400 °C.", "hopping, in the easiest direction": {"prefactor": "1.2e13, 1.2e13, 1.2e13, 1.2e13 (from vibrations of 4.0, 4.0 and 5.0 THz at the site, and 1.9 and 3.6 THz across the saddle)", "r²SCAN+rVV10": "2.0e3, 1.8e5, 3.2e7, 5.5e8", "rev-vdW-DF2": "2.1e1, 4.7e3, 2.3e6, 7.2e7", "PBEsol": "4.7e-1, 2.3e2, 2.7e5, 1.4e7", "HSE06": "8.6e2, 9.3e4, 2.0e7, 3.8e8", "fastest_over_slowest": "4.3e3, 8.0e2, 1.2e2, 41"}}, "routes_in_r²SCAN+rVV10": {"barrier for hopping, in the easiest direction": "Routes of this height span the whole plane. On the corrected potential one of them has 1 move, of 3.2 Å, and advances by (3.2, 0.0) Å."}, "sites_and_saddles_in_r²SCAN+rVV10": {"lowest site": {"place": "the site above W", "nearest_neighbours_A": "3 S at 2.40, 1 W at 2.99", "height_over_the_clean_slab's_outermost_atom_A": 1.49, "most_displaced_atom_of_the_slab": "S, by 0.13 Å", "adatom's_Bader_charge_e": 0.98, "adatom's_Hirshfeld_moment_muB": 2.9, "cell's_moment_muB": 5.0, "highest_filled_and_lowest_empty_level_at_the_sampled_k_points_from_the_vacuum_eV": {"r²SCAN+rVV10": [-4.0, -3.28], "HSE06+D3(BJ)": [-4.11, -3.02]}, "atoms_around_the_adatom_A": "Nb 0.00 0.00 0.00; S 0.00 -1.94 -1.42; S -1.68 0.97 -1.42; S 1.68 0.97 -1.42; W 0.00 0.00 -2.99; S -3.18 -1.84 -1.48; S 3.18 -1.84 -1.48; S 0.00 3.67 -1.48"}, "saddle of the hop": {"energy_over_the_lowest_site_eV": 0.579, "place": "0.4 Å from a hexagon's centre", "nearest_neighbours_A": "1 S at 2.45, 1 S at 2.58, 1 S at 2.85", "height_over_the_clean_slab's_outermost_atom_A": 1.88, "most_displaced_atom_of_the_slab": "S, by 0.05 Å", "adatom's_Bader_charge_e": 0.68, "adatom's_Hirshfeld_moment_muB": 3.65, "cell's_moment_muB": 5.0, "highest_filled_and_lowest_empty_level_at_the_sampled_k_points_from_the_vacuum_eV": {"r²SCAN+rVV10": [-3.97, -3.58], "HSE06+D3(BJ)": [-3.94, -3.2]}, "adatom's_rough_share_of_the_motion_along_the_path": 0.95, "atoms_around_the_adatom_A": "Nb 0.00 0.00 0.00; S 0.25 1.52 -1.90; S -1.35 -1.23 -1.83; S 1.80 -1.21 -1.84; W -1.37 0.60 -3.45; S -2.94 1.51 -1.87; W 1.83 0.60 -3.45; W 0.23 -2.14 -3.43; S 3.41 1.52 -1.88"}, "rearranged structure": {"energy_over_the_lowest_site_eV": -1.626, "nearest_neighbours_A": "1 S at 2.18, 2 S at 2.56, 2 W at 2.72", "height_over_the_clean_slab's_outermost_atom_A": 0.48, "most_displaced_atom_of_the_slab": "S, by 2.26 Å, with its neighbours 1 Nb at 2.18 Å", "adatom's_Bader_charge_e": 1.38, "adatom's_Hirshfeld_moment_muB": 0.35, "cell's_moment_muB": 1.0, "highest_filled_and_lowest_empty_level_at_the_sampled_k_points_from_the_vacuum_eV": {"r²SCAN+rVV10": [-5.61, -5.07]}, "atoms_around_the_adatom_A": "Nb 0.00 0.00 0.00; S 1.17 -0.68 1.70; S -2.48 -0.37 -0.50; S -0.92 2.33 -0.50; W -0.95 -1.32 -2.18; W 0.67 1.48 -2.18; W 2.13 -1.23 -2.06; S -0.93 -3.10 -0.55; S 2.22 2.35 -0.55; W -2.52 1.46 -2.10; S 0.63 -0.36 -3.71; S 2.18 -3.07 -0.52; S 3.75 -0.36 -0.52"}}, "in_the_other_searches": {"PBEsol": {"lowest site": {"place": "the site above W", "nearest_neighbours_A": "3 S at 2.37, 1 W at 2.95", "size_of_the_adatom's_moment_muB": 2.7}, "saddle of the easiest hop": {"place": "0.4 Å from a hexagon's centre", "nearest_neighbours_A": "2 S at 2.38, 1 S at 2.74", "size_of_the_adatom's_moment_muB": 3.28}}}, "clean_surface": {"band_edges_on_a_Γ_centred_3x3_mesh_from_the_vacuum_eV": {"r²SCAN+rVV10": [-5.95, -3.98], "HSE06+D3(BJ)": [-6.12, -3.79]}, "the_same_at_the_k_points_of_the_adatom's_runs,_which_can_miss_the_edges": {"r²SCAN+rVV10": [-5.98, -3.7], "HSE06+D3(BJ)": [-6.19, -3.47]}}, "free_atom": {"moment_muB": {"r²SCAN+rVV10": 5.0, "rev-vdW-DF2": 5.0, "PBEsol": 5.0, "HSE06+D3(BJ)": 5.0}, "has_fractional_occupations_in": ["rev-vdW-DF2", "PBEsol"]}, "notes_on_the_results": {"doubts": ["The search met a structure in which the atom has gone beneath the surface, or displaced or reacted with its atoms, and which is 1.63 eV lower in r²SCAN+rVV10 and 1.71 eV lower in PBEsol. So any barriers are those of a metastable adatom, and the barrier to that structure, which wasn't calculated, may be lower."]}, "run_times": ["r²SCAN+rVV10 scan of a sheet's lattice constant in the DFT code (3 atoms): 13 s on 8 vCPUs (AMD EPYC).", "r²SCAN+rVV10 relaxation of a clean slab (48 atoms): 66 s on 16 vCPUs (AMD EPYC).", "search for sites and paths on the learned potential PET-MAD-S v1.6.0 (49 atoms): 437 s on 8 vCPUs (AMD EPYC).", "r²SCAN+rVV10 single points that steer the search in the DFT code, 7 runs (49 atoms): 11 to 21 s each on one H100.", "search for sites and paths on the learned potential PET-OMat-S v1.0.0, corrected to the DFT points so far, 6 runs (49 atoms): 82 to 421 s each on 8 vCPUs (AMD EPYC, Intel Xeon).", "r²SCAN+rVV10 points that settle a minimum, and its search for lower states, in the DFT code, 2 runs (49 atoms): 53 to 73 s each on one H100.", "r²SCAN+rVV10 points that settle a saddle, and its search for lower states, in the DFT code (49 atoms): 126 s on one H100.", "r²SCAN+rVV10 single point of a clean slab, with the search for lower states, in the DFT code (48 atoms): 67 s on 16 vCPUs (AMD EPYC).", "r²SCAN+rVV10 states of a free atom in the DFT code (1 atoms): 89 s on 8 vCPUs (AMD EPYC).", "r²SCAN+rVV10 single point of a clean slab, for its band edges, in the DFT code (48 atoms): 16 s on 32 vCPUs (Intel Xeon).", "r²SCAN+rVV10 single points for the adatom's vibrations in the DFT code, 2 runs (49 atoms): 20 to 22 s each on one H100.", "rev-vdW-DF2 scan of a sheet's lattice constant in the DFT code (3 atoms): 23 s on 8 vCPUs (AMD EPYC).", "rev-vdW-DF2 relaxation of a clean slab, 2 runs (48 atoms): 11 to 73 s each on 16 vCPUs (AMD EPYC, Intel Xeon 6975P-C).", "rev-vdW-DF2 single point of a clean slab, with the search for lower states, in the DFT code (48 atoms): 62 s on 16 vCPUs (Intel Xeon).", "rev-vdW-DF2 states of a free atom in the DFT code (1 atoms): 267 s on 8 vCPUs (AMD EPYC).", "rev-vdW-DF2 points that settle a minimum, and its search for lower states, in the DFT code (49 atoms): 31 s on one H100.", "rev-vdW-DF2 points that settle a saddle, and its search for lower states, in the DFT code (49 atoms): 113 s on one H100.", "PBEsol scan of a sheet's lattice constant in the DFT code (3 atoms): 12 s on 8 vCPUs (AMD EPYC).", "PBEsol relaxation of a clean slab, 2 runs (48 atoms): 9 to 92 s each on 16 vCPUs (AMD EPYC, Intel Xeon).", "PBEsol single point of a clean slab, with the search for lower states, in the DFT code (48 atoms): 34 s on 16 vCPUs (AMD EPYC).", "PBEsol states of a free atom in the DFT code (1 atoms): 28 s on 8 vCPUs (AMD EPYC).", "PBEsol points that settle a minimum, and its search for lower states, in the DFT code, 3 runs (49 atoms): 24 to 33 s each on one H100.", "PBEsol points that settle a saddle, and its search for lower states, in the DFT code (49 atoms): 65 s on one H100.", "PBEsol single points that steer the search in the DFT code, 2 runs (49 atoms): 10 to 15 s each on one H100.", "HSE06+D3(BJ) single point of a clean slab, with the search for lower states, in the DFT code (48 atoms): 701 s on 32 vCPUs (AMD EPYC 9755).", "HSE06+D3(BJ) states of a free atom in the DFT code (1 atoms): 329 s on 8 vCPUs (AMD EPYC 9755).", "HSE06+D3(BJ) single point of a clean slab, for its band edges, in the DFT code (48 atoms): 32 s on 32 vCPUs (Intel Xeon).", "HSE06+D3(BJ) single points, with the search for lower states, in the DFT code (49 atoms): 76 s on one H100."]}